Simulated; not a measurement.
{"material": "amorphous Zr₄₄Hf₂₅Ti₂₅Ta₆ oxide", "family": "amorphous high-κ oxides", "design": {"base": "Zr", "second": "Hf", "second_percent": 25, "third": "Ti", "third_percent": 25, "fourth": "Ta", "fourth_percent": 6, "nitrogen": 0}, "nominal_atomic_percent": {"Hf": 8.25, "O": 67.0, "Ta": 1.98, "Ti": 8.25, "Zr": 14.52}, "method": "One cell of this glass, which learned potentials quenched from the melt and DFT then relaxed. One cell's values scatter about the glass's. Springs kept the hot anions from pairing. So fast a quench leaves more disorder than a real glass has, and the composition may really crystallise or unmix. VASP then calculated the cells in r²SCAN+rVV10 at one k-point, without spin. A learned potential proposes how the ions follow a strain or a field, and directions in which it slides are pinned. That can leave one cell's modulus a fifth too high. The moduli are Voigt's averages, an upper bound. Neighbours are counted within 1.32 times the cation's usual distance to its three nearest anions, and their means are over the cations. The mean bond length averages each kind of bond's median. The formation energy is from the elements' crystals and molecules, with no correction. The electrons' responses are plain r²SCAN's. The spectrum is of independent electrons on a finer mesh, with the empty bands raised by HSE06's shift. Tauc's line is fitted where α is 30,000 to 200,000 per cm, and no gap is given where it ends well below the cells' lowest transitions. The index is at 633 nm, from ε∞ in a finite field, with that spectrum's dispersion.", "check_against_measurements": {"summary": "Against measurements on dense films and bulk glasses of oxides and oxynitrides, this method's mean error, and its root-mean-square error in a change, were: density 1% low and 5% (45 cases); Young's modulus 18% low and 21% (29 cases); index 1% high and 3% (34 cases); dielectric constant κ 3% low and 37% (76 cases); Tauc gap 13% low and 23% (31 cases, and 1 with no value). Over amorphous materials of all sorts, they were 1% high and 2% for 50 bond lengths, and 1% high and 13% for 53 coordination numbers. No formation energy or thermal conductivity was compared.", "properties": {"density": {"bar": "met", "least_change_taken_as_resolved": "12%"}, "Young's modulus": {"bar": "missed, with an error in a change of 21% (23% among films), against a bar of 11% and 64% for predicting no change", "least_change_taken_as_resolved": "26%"}, "refractive index": {"bar": "missed, with an error in a change of 4.1% among films, against a bar of 3.5% and 19% for predicting no change", "least_change_taken_as_resolved": "7%"}, "dielectric constant κ": {"bar": "missed, with an error in a change of 37% (45% among films), against a bar of 15% and 90% for predicting no change", "least_change_taken_as_resolved": "57%"}, "Tauc gap": {"bar": "missed, with an error in a change of 23%, against a bar of 9% and 39% for predicting no change", "least_change_taken_as_resolved": "26%"}, "mean bond length": {"bar": "missed, with an error in a change of 2.7% among films, against a bar of 2% and 22% for predicting no change", "least_change_taken_as_resolved": "4%"}, "mean coordination number": {"bar": "missed, with an error in a change of 13% (15% among films), against a bar of 10% and 69% for predicting no change", "least_change_taken_as_resolved": "17%"}}}, "known_limit": "In the comparison with measurements, five of nine films with much La or Zr had a calculated κ of 1.6 to 1.8 times the measured one, though two of LaLuO₃ had a third too little. So a rise in κ that comes from adding either may not be real.", "atoms_in_the_cell": {"Hf": 8, "O": 67, "Ta": 2, "Ti": 8, "Zr": 15}, "density_g_per_cm3": 6.19, "youngs_modulus_gpa": 121.025, "mean_coordination": 6.152, "mean_bond_length_angstrom": 2.072, "formation_energy_ev_per_atom": -3.536, "static_dielectric_constant": 21.115, "refractive_index": 2.186, "tauc_gap_ev": 4.546, "bulk_modulus_gpa": 110.921, "shear_modulus_gpa": 45.907, "electronic_dielectric_constant": 4.594, "hse06_gap_between_levels_at_gamma_ev": 4.41, "failures": [], "structure_from_the_learned_potential": {"cubic_cell_side_angstrom": 10.748, "positions_angstrom": {"Hf": [[4.582, 4.464, 7.895], [3.049, 10.324, 5.193], [1.589, 2.815, 1.008], [9.412, 2.692, 1.918], [7.179, 8.538, 3.309], [7.365, 3.536, 9.605], [2.607, 6.164, 1.621], [1.559, 6.359, 4.721]], "O": [[2.565, 1.153, 1.375], [7.222, 4.397, 0.849], [10.319, 3.988, 0.665], [0.456, 2.621, 7.007], [6.049, 2.89, 4.404], [7.58, 1.421, 5.827], [9.242, 6.24, 6.328], [6.846, 7.221, 9.593], [8.438, 4.068, 3.122], [4.302, 7.006, 0.916], [3.166, 5.85, 7.958], [7.874, 10.406, 10.625], [1.107, 6.807, 6.785], [1.302, 2.597, 9.821], [5.702, 7.101, 6.973], [10.186, 0.835, 8.657], [8.385, 2.129, 0.092], [1.282, 0.156, 4.021], [3.014, 2.785, 3.953], [6.923, 5.261, 5.018], [1.611, 7.452, 2.985], [10.587, 8.263, 4.834], [5.581, 5.3, 2.584], [7.673, 1.699, 2.542], [2.59, 1.438, 6.049], [3.358, 7.105, 5.381], [2.748, 4.359, 0.943], [6.521, 9.54, 5.02], [5.319, 2.466, 7.058], [8.436, 7.057, 3.555], [1.412, 4.464, 5.514], [5.498, 4.774, 9.742], [4.73, 0.776, 4.828], [0.718, 6.415, 0.9], [9.807, 10.166, 6.364], [6.768, 8.059, 1.307], [10.139, 9.454, 10.568], [8.582, 5.116, 9.35], [3.6, 8.502, 9.056], [3.324, 9.739, 3.217], [10.092, 1.403, 4.848], [6.706, 4.578, 7.576], [7.968, 8.304, 6.861], [7.992, 2.494, 7.973], [9.377, 7.599, 8.765], [10.521, 5.71, 3.823], [4.414, 4.437, 5.805], [10.6, 1.085, 1.173], [4.93, 10.316, 0.237], [5.456, 2.476, 1.692], [8.851, 3.706, 5.758], [10.53, 9.356, 2.536], [4.297, 9.332, 6.419], [0.507, 5.394, 9.131], [1.749, 9.351, 6.543], [2.71, 9.058, 0.84], [8.468, 10.19, 3.725], [6.365, 10.295, 7.942], [3.097, 5.525, 3.496], [1.636, 10.596, 9.635], [5.954, 1.917, 9.788], [5.336, 7.777, 3.513], [6.129, 10.296, 2.481], [2.931, 3.316, 8.005], [3.745, 0.65, 8.604], [0.498, 2.916, 2.864], [9.073, 6.888, 0.811]], "Ta": [[6.535, 3.687, 2.597], [10.22, 10.164, 4.43]], "Ti": [[6.189, 8.922, 6.695], [7.133, 3.371, 6.133], [3.29, 9.982, 9.942], [9.684, 0.407, 10.389], [5.475, 1.066, 8.253], [4.142, 2.534, 5.244], [10.126, 5.543, 10.479], [8.781, 5.386, 4.695]], "Zr": [[7.652, 6.467, 7.806], [4.584, 8.963, 1.806], [4.861, 6.015, 4.519], [1.604, 10.309, 1.978], [10.147, 8.136, 6.889], [6.692, 0.746, 4.203], [3.028, 7.882, 7.251], [6.481, 0.886, 0.816], [8.374, 8.403, 10.412], [10.345, 7.285, 2.483], [6.09, 6.136, 0.453], [1.122, 2.537, 4.799], [9.411, 1.528, 6.887], [1.725, 1.44, 8.356], [1.45, 4.683, 7.594]]}}, "structure_relaxed_by_dft": {"cubic_cell_side_angstrom": 10.736, "positions_angstrom": {"Hf": [[4.57, 4.456, 7.906], [3.048, 10.31, 5.191], [1.586, 2.815, 1.003], [9.399, 2.692, 1.915], [7.171, 8.537, 3.3], [7.36, 3.531, 9.598], [2.606, 6.173, 1.611], [1.554, 6.362, 4.708]], "O": [[2.561, 1.137, 1.344], [7.23, 4.388, 0.864], [10.319, 3.98, 0.656], [0.453, 2.628, 6.993], [6.041, 2.878, 4.41], [7.566, 1.414, 5.831], [9.232, 6.22, 6.319], [6.836, 7.217, 9.567], [8.438, 4.057, 3.134], [4.319, 6.999, 0.925], [3.162, 5.84, 7.943], [7.874, 10.4, 10.608], [1.098, 6.788, 6.773], [1.319, 2.577, 9.808], [5.705, 7.078, 6.928], [10.171, 0.831, 8.646], [8.387, 2.136, 0.088], [1.28, 0.164, 4.014], [3.011, 2.777, 3.953], [6.913, 5.241, 5.005], [1.598, 7.454, 2.974], [10.576, 8.251, 4.817], [5.562, 5.291, 2.587], [7.657, 1.708, 2.535], [2.573, 1.431, 6.051], [3.349, 7.107, 5.381], [2.74, 4.369, 0.94], [6.511, 9.535, 5.019], [5.325, 2.457, 7.059], [8.42, 7.05, 3.559], [1.417, 4.461, 5.491], [5.5, 4.764, 9.747], [4.719, 0.775, 4.84], [0.712, 6.428, 0.887], [9.793, 10.161, 6.347], [6.768, 8.07, 1.306], [10.136, 9.439, 10.583], [8.568, 5.117, 9.345], [3.608, 8.481, 9.051], [3.32, 9.719, 3.224], [10.068, 1.409, 4.823], [6.693, 4.571, 7.577], [7.963, 8.291, 6.846], [7.987, 2.497, 7.966], [9.378, 7.596, 8.751], [10.507, 5.702, 3.81], [4.415, 4.428, 5.81], [10.592, 1.084, 1.18], [4.923, 10.308, 0.237], [5.447, 2.474, 1.69], [8.841, 3.692, 5.756], [10.505, 9.354, 2.531], [4.29, 9.322, 6.427], [0.503, 5.374, 9.116], [1.736, 9.348, 6.542], [2.71, 9.035, 0.842], [8.445, 10.185, 3.719], [6.369, 10.264, 7.951], [3.088, 5.538, 3.486], [1.629, 10.566, 9.605], [5.953, 1.916, 9.772], [5.339, 7.77, 3.522], [6.114, 10.293, 2.483], [2.928, 3.304, 7.978], [3.745, 0.643, 8.595], [0.503, 2.926, 2.853], [9.037, 6.867, 0.806]], "Ta": [[6.53, 3.685, 2.605], [10.203, 10.163, 4.416]], "Ti": [[6.18, 8.904, 6.689], [7.119, 3.364, 6.136], [3.278, 9.96, 9.933], [9.684, 0.409, 10.378], [5.471, 1.051, 8.246], [4.134, 2.535, 5.258], [10.12, 5.544, 10.468], [8.778, 5.381, 4.681]], "Zr": [[7.649, 6.453, 7.792], [4.583, 8.956, 1.807], [4.855, 6.015, 4.52], [1.601, 10.297, 1.978], [10.135, 8.13, 6.871], [6.677, 0.747, 4.199], [3.009, 7.868, 7.251], [6.467, 0.888, 0.813], [8.362, 8.402, 10.393], [10.326, 7.284, 2.476], [6.105, 6.128, 0.459], [1.116, 2.542, 4.782], [9.394, 1.532, 6.876], [1.73, 1.428, 8.328], [1.434, 4.669, 7.571]]}}, "run_times": ["melt and quench on the learned potential PET-MAD-S 1.6 (with VASP's single points, to correct its pressure), 6 runs (97 to 100 atoms): 6,951 to 10,105 s each on 4 vCPUs (AMD EPYC).", "r²SCAN+rVV10 relaxation in VASP, 6 runs (97 to 100 atoms): 329 to 1,060 s each on 16 vCPUs (AMD EPYC).", "r²SCAN response to a field in VASP, 4 runs (97 to 100 atoms): 1,840 to 2,163 s each on 16 vCPUs (AMD EPYC).", "r²SCAN+rVV10 force constants in VASP, 4 runs (97 to 100 atoms): 557 to 1,062 s each on 16 vCPUs (AMD EPYC).", "r²SCAN+rVV10 elastic constants in VASP, 6 runs (97 to 100 atoms): 938 to 2,157 s each on 16 vCPUs (AMD EPYC, Intel Xeon).", "HSE06 levels in VASP, 4 runs (97 to 100 atoms): 136 to 306 s each on 16 vCPUs (AMD EPYC).", "r²SCAN optical spectrum in VASP, 4 runs (97 to 100 atoms): 542 to 1,339 s each on 16 vCPUs (AMD EPYC, Intel Xeon)."]}